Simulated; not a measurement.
{"formula": "Na3Ni3AsO8", "space_group": "P-1", "property": "magnetic ordering temperature, exchange couplings and magnons", "method": {"name": "r²SCAN+U (U = 2.4 eV on Ni) fit to collinear orders' energies, with a classical Monte Carlo", "program": "The DFT code and UppASD 6.0.2", "known_error": "On oxides and fluorides with a U it was mostly too low, and came within a quarter of the measured ordering temperature for 7 of 9 in our first test but only 1 of 11 in a second, where it gave 0.1 to 2 times the measured one, and it was far too high for a ferromagnetic iodide."}, "notes": ["These values belong to the calculated collinear order, which may well not be the real one, and another order would have others.", "The couplings are from the energies of collinear orders, with the relaxed crystal held. 54 runs were made, in cells of up to 60 atoms. The k-meshes have 30 to 75 points.", "The Curie–Weiss temperature is much rougher than an ordering temperature, and can have the wrong sign where couplings compete.", "A coupling's neighbours are the number of such pairs that an atom of its first site has, on average.", "With a U the couplings and magnons may still be too strong. Classical spins order too low, which can hide that in the temperature.", "An element's sites are numbered as they come in the structure.", "The remaining notes are on the crystal's structure and ground state.", "In our tests on oxides of divalent Mn or Ni, the gap in r²SCAN with a U was mostly too narrow, by up to 1.8 eV.", "r²SCAN+U can choose the wrong magnetic order, or give one to a crystal that really has none."], "caution": "Some of these results are doubtful; see the notes after them.", "values": {"curie_temperature_K": null, "mean_field_temperature_K": null, "curie_weiss_temperature_K": 20, "model_keeps_the_order": null, "magnon_bandwidth_meV": null, "mean_spins_with_what_they_induce_μB": {"Ni3": 2.0, "Ni1": 1.0, "Ni2": 1.0}, "chief_couplings": [{"pair": "Ni3–Ni2", "distance_Å": 2.92, "neighbours": 2, "J_meV": 2.69}, {"pair": "Ni3–Ni2", "distance_Å": 5.1, "neighbours": 2, "J_meV": 0.2}, {"pair": "Ni3–Ni2", "distance_Å": 6.95, "neighbours": 2, "J_meV": 0.12}, {"pair": "Ni3–Ni2", "distance_Å": 7.02, "neighbours": 2, "J_meV": -0.09}, {"pair": "Ni1–Ni2", "distance_Å": 2.93, "neighbours": 2, "J_meV": 0.51}, {"pair": "Ni1–Ni2", "distance_Å": 5.07, "neighbours": 2, "J_meV": 0.04}, {"pair": "Ni3–Ni1", "distance_Å": 2.94, "neighbours": 2, "J_meV": 0.93}, {"pair": "Ni3–Ni1", "distance_Å": 5.05, "neighbours": 2, "J_meV": -0.15}, {"pair": "Ni1–Ni1", "distance_Å": 5.83, "neighbours": 2, "J_meV": 2.98}, {"pair": "Ni1–Ni1", "distance_Å": 5.89, "neighbours": 2, "J_meV": 1.28}, {"pair": "Ni1–Ni1", "distance_Å": 6.4, "neighbours": 2, "J_meV": 0.12}, {"pair": "Ni2–Ni2", "distance_Å": 5.83, "neighbours": 2, "J_meV": -0.34}, {"pair": "Ni2–Ni2", "distance_Å": 5.86, "neighbours": 2, "J_meV": 1.39}, {"pair": "Ni2–Ni2", "distance_Å": 5.89, "neighbours": 2, "J_meV": 2.39}, {"pair": "Ni3–Ni3", "distance_Å": 5.86, "neighbours": 2, "J_meV": -2.16}, {"pair": "Ni3–Ni3", "distance_Å": 5.89, "neighbours": 2, "J_meV": 0.15}]}, "structure": {"cell": {"a": 5.832, "b": 5.864, "c": 6.342, "alpha": 91.05, "beta": 116.71, "gamma": 119.54}, "sites": [["Na", "1a", 0, 0, 0], ["Na", "1c", 0, 0.5, 0], ["Na", "1d", 0.5, 0, 0], ["Ni", "1b", 0, 0, 0.5], ["Ni", "1g", 0, 0.5, 0.5], ["Ni", "1h", 0.5, 0.5, 0.5], ["As", "1f", 0.5, 0, 0.5], ["O", "2i", 0.0289, 0.2606, 0.3203], ["O", "2i", 0.0675, 0.8031, 0.3083], ["O", "2i", 0.4489, 0.7482, 0.6811], ["O", "2i", 0.4903, 0.2196, 0.6972]], "relaxed_in": "r²SCAN+U (U = 2.4 eV on Ni)", "starting_structure": "a calculated one from the Alexandria database"}, "ground_state": {"method": "r²SCAN+U", "program": "dft", "energy_above_hull_meV_per_atom": 54, "magnetic_order": "ferromagnetic", "kind_of_order_is_decided_in_this_method": false}, "notes_on_the_results": {"notes": ["They are fitted to E = −Σ J e·e over pairs of unit vectors, so a positive J favours parallel spins. There are 31 couplings, out to 7.0 Å, which take in those of longer bonds. Of the couplings, 15 are too small to tell from none, and taken as none. The fit has no separate term for one bond within that reach, at 7.04 Å, so its coupling is either missing or taken in by others. The fit misses the energies by 0.06 meV per spin, where those energies span 7.6 meV per spin.", "All of one atom's couplings add up to: Ni3 +3.38, Ni1 +11.4, Ni2 +13.8 meV.", "Cooled in UppASD, the model ends in a spiral or canted state, 0.09 meV per spin below this order. That gain is 1.8% of the cooled state's energy. In that state the Ni3–Ni2 pairs at 2.92 Å that are parallel in this order have a mean cosine of +0.83, and the Ni3–Ni3 pairs at 5.86 Å that are parallel in this order have a mean cosine of +0.16. The gain is under twice what the fit misses its own energies by, so it doesn't show which state is really lower.", "In a classical Monte Carlo (UppASD) the cooled state orders at 25 K, against 42 K in mean field. Since that state isn't the collinear order that was calculated, neither of its temperatures is given as a value. In one direction its order has next to no stiffness, since its layers or chains are hardly coupled or since couplings cancel, and a lone layer or chain of such spins never quite orders. So the Monte Carlo's figure is only an estimate: the temperature at which the order spreads across the finite sample that was simulated, or across one of its layers. Whether and where the real crystal orders would depend on its anisotropy and on quantum fluctuations, which are left out.", "With the same couplings, quantum spins that all had one S would have mean-field and Curie–Weiss temperatures (S + 1)/S times as large as these classical ones. But the model's moments differ in size, and if the real spins do too, no such factor holds.", "The remaining notes are on the crystal's structure and ground state.", "The crystal's relaxation began in space group C2/m with 15 atoms in the primitive cell, and didn't keep that symmetry.", "The magnetic order is undecided, since an order that lay near or below parallel spins in rougher runs has no final run on this structure."]}, "run_times": {"this_property": ["r²SCAN+U single point, 54 runs (spin-polarised): from 31 s (30 atoms, 75 k-points) to 4.3 min (60 atoms, 36 k-points) on 16 vCPUs (Intel Xeon), summing to 94 min.", "UppASD, classical Heisenberg Monte Carlo temperature scan with the model's ground state (6 spins and 48 couplings per cell, supercells of some thousands of spins): 42 s on 16 vCPUs (AMD EPYC).", "Together these used 25 vCPU-hours."]}}